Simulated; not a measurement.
{"formula": "HgHfCl6", "space_group": "R-3", "property": "spin–orbit splittings at the band edges", "method": {"name": "r²SCAN with spin–orbit coupling", "program": "dft", "known_error": "In our tests on 11 semiconductors with no atom heavier than tellurium, r²SCAN's split-off energies were typically 5% under the measured ones (in Carrier and Wei, arXiv:cond-mat/0403409), while its gaps are usually too narrow, and its spin splittings have had only one test against measurement (Sakano et al., arXiv:1205.3005)."}, "notes": ["The bands, and so the gap, were made self-consistent with spin–orbit coupling, with no atom moved.", "The crystal has an inversion, which with time reversal keeps every level twofold, so no band's spins are split.", "Coordinates of k are in the reciprocal axes of the conventional cell.", "The remaining notes are on the crystal's structure and ground state.", "The gap of a halide in r²SCAN+rVV10 is typically 25 to 35% too narrow, by our tests."], "structure": {"cell": {"a": 6.28, "c": 17.414}, "sites": [["Hg", "3a", 0, 0, 0], ["Hf", "3b", 0, 0, 0.5], ["Cl", "18f", 0.0163, 0.3286, 0.4197]], "relaxed_in": "r²SCAN+rVV10", "starting_structure": "a calculated one from the Alexandria database"}, "values": {"r²SCAN_gap_without_the_coupling_eV": 2.59, "r²SCAN_gap_with_the_coupling_eV": 2.57, "valence_top_at": "zone-boundary point k = (0, 0.5, 1)", "conduction_bottom_at": "zone-boundary point k = (0, 0.5, 1)", "valence_spin_splitting_meV": 0, "valence_spin_splitting_coefficient_α_eV_Å": 0, "conduction_spin_splitting_meV": 0, "conduction_spin_splitting_coefficient_α_eV_Å": 0}, "ground_state": {"method": "r²SCAN+rVV10", "program": "dft", "energy_above_hull_meV_per_atom": 25, "magnetic_order": "none"}, "notes_on_the_results": {"notes": ["Without the coupling, neither edge is a threefold level that lies clear of the other bands, so no split-off energy is given."]}, "run_times": {"this_property": ["r²SCAN single point, 2 runs (8 atoms): 7 s (4×4×4 k-mesh) and 9 s (6×6×6 k-mesh) on 4 vCPUs (Intel Xeon).", "r²SCAN single point with band energies, 2 runs (8 atoms, 4×4×4 k-mesh): 6 s (bands at 7 k-points) and 9 s (bands at 68 k-points) on 4 vCPUs (Intel Xeon).", "r²SCAN+SOC single point with band energies (8 atoms, 4×4×4 k-mesh, with a search for the band edges over many further k-points): 6 s on 16 vCPUs (AMD EPYC).", "Together these used 3.7 vCPU-minutes."]}}